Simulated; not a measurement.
{"formula": "Tl2Cu2CrSe4", "space_group": "C2/m", "property": "relaxed structure and formation energy", "method": {"name": "r²SCAN", "program": "our DFT code", "known_error": "On magnetic metals in our tests, it missed measured formation enthalpies by 0.08 eV per atom and volumes by 2% on average. Its competing phases and elements may have used any of our builds. Put on one zero, their energies agreed within 0.13 meV per atom in nine of ten, but about one magnetic run in fifty ended in another state."}, "notes": ["A learned potential took the relaxation's first steps, and DFT finished it. No distortion of lower symmetry was looked for, except any that an order of spins or orbitals brings, so the crystal may be unstable against one.", "The values with spin–orbit coupling rest on a further run, with no atom moved and the spins started along c. All the others leave it out. In our tests on six compounds, our DFT code and VASP differed by 0.01 eV per atom on average in the coupling's effect on the formation energy.", "The hull is built from a list of measured and predicted phases of these elements, in the same method. Most of those were relaxed by a learned potential and then loosely by DFT, which in a few left the potential's cell as it was.", "In our tests the cohesive energies of 22 transition metals missed by 0.4 eV per atom on average, and a compound carries its elements' errors in proportion.", "Without spin–orbit coupling, which lowers free atoms of Tl, Pb, Bi and Po, the cohesive energy is too high.", "The states at the Fermi level are averaged over about 0.1 eV.", "A label such as Se1 counts that element's sites, in the structure's order.", "Our list of phases has no other structure of this formula, so none was compared.", "r²SCAN can give a metal moments that are too large, or that the real one lacks, and can choose the wrong order."], "caution": "Some of these results are doubtful; see the notes after them.", "values": {"formation_energy_eV_per_atom": -0.477, "energy_above_hull_meV_per_atom": 21, "cohesive_energy_eV_per_atom": 3.32, "band_gap_eV": 0.0, "states_at_fermi_level_per_eV_per_atom": 0.36, "unenhanced_sommerfeld_coefficient_mJ_per_K2_per_mol_of_atoms": 0.85, "density_g_per_cm3": 7.47, "volume_Å3_per_atom": 22.31, "magnetic_order": "ferromagnetic", "kind_of_order_is_decided_in_this_method": false, "net_moment_μB_per_formula_unit": 2.74, "formation_energy_with_spin_orbit_eV_per_atom": -0.446, "band_gap_with_spin_orbit_eV": 0.0, "states_at_fermi_level_with_spin_orbit_per_eV_per_atom": 0.36, "dimensions_of_bonding": 3, "is_polar": false, "nearest_neighbours_Å": {"Cu–Se": 2.41, "Cr–Se": 2.59, "Tl–Se": 3.31}, "neighbours": {"Tl": "7 Se at 3.31 to 3.40 Å, 3 Cu (1 at 3.59 and 2 at 3.66 Å) and 1 Tl at 3.60 Å", "Cu": "4 Se (2 at 2.41, 1 at 2.43 and 1 at 2.49 Å) and 2 Cu at 2.56 Å [CuSe₄ tetrahedron, angles 100 to 117°]", "Cr": "6 Se (4 at 2.59 and 2 at 2.62 Å) [CrSe₆ octahedron, angles 85 to 95°]", "Se1": "3 Cu (2 at 2.41 and 1 at 2.49 Å), 1 Cr at 2.62 Å and 3 Tl (2 at 3.31 and 1 at 3.32 Å)", "Se2": "1 Cu at 2.43 Å, 2 Cr at 2.59 Å and 4 Tl (2 at 3.37 and 2 at 3.40 Å)"}, "shortest_distances_of_other_pairs_Å": {"Cu–Cr": 3.37, "Cr–Cr": 3.82}, "lowest_mixture_of_other_formulas": [{"formula": "TlCu2Se2", "space_group": "I4/mmm", "share_of_atoms": 0.556, "formation_energy_eV_per_atom": -0.318, "structure_is_from": "the Materials Project"}, {"formula": "TlCrSe2", "space_group": "P-3m1", "share_of_atoms": 0.444, "formation_energy_eV_per_atom": -0.723, "structure_is_by_analogy": true}], "energy_above_that_mixture_meV_per_atom": 21}, "structure": {"cell": {"a": 14.482, "b": 3.82, "c": 7.709, "beta": 109.63}, "sites": [["Tl", "4i", 0.1312, 0, 0.559], ["Cu", "4i", 0.311, 0, 0.0129], ["Cr", "2a", 0, 0, 0], ["Se", "4i", 0.1894, 0, 0.1777], ["Se", "4i", 0.4816, 0, 0.2126]], "relaxed_in": "r²SCAN", "before_relaxation": {"source": "a calculated one from the Alexandria database", "space_group": "C2/m", "cell": {"a": 14.47, "b": 3.844, "c": 7.761, "beta": 109.23}, "sites": [["Tl", "4i", 0.1331, 0, 0.5675], ["Cu", "4i", 0.3129, 0, 0.0155], ["Cr", "2a", 0, 0, 0], ["Se", "4i", 0.1881, 0, 0.1789], ["Se", "4i", 0.4839, 0, 0.212]]}}, "notes_on_the_results": {"notes": ["Through its 7 Se, Tl shares faces with 3 Tl and 1 Cr, edges with 4 Tl, 3 Cu and 1 Cr, and corners with 7 Cu and 6 Cr. Through its 4 Se, Cu shares edges with 3 Tl, 2 Cu and 2 Cr, and corners with 7 Tl, 2 Cu (Cu–Se–Cu 105°) and 1 Cr. Through its 6 Se, Cr shares faces with 2 Tl, edges with 2 Tl, 4 Cu and 2 Cr, and corners with 12 Tl and 2 Cu.", "The formation energy is relative to hcp Tl, fcc Cu, antiferromagnetic bcc Cr and trigonal Se.", "The magnetic order is undecided, since the lowest states are too close to rank with confidence."]}, "run_times": {"relaxation_and_ground_state": ["The learned potential PET-OMat, first guess at the structure, which DFT may not use (9 atoms): 8 s on 4 vCPUs (AMD EPYC).", "Our DFT code, r²SCAN single point, 2 runs (9 atoms): 12 s (60 k-points, spin-polarised) and 12 s (160 k-points, light settings) on 4 vCPUs.", "Our DFT code, r²SCAN single point, 11 runs (spin-polarised, light settings): from 10 s (9 atoms, 160 k-points) to 48 s (36 atoms, 40 k-points) on 16 vCPUs, summing to 4.8 min.", "Our DFT code, r²SCAN relaxation, 4 runs (spin-polarised): from 25 s (9 atoms, 600 k-points, 3 steps) to 73 s (18 atoms, 300 k-points, 4 steps) on 16 vCPUs, summing to 2.7 min.", "Our DFT code, r²SCAN single point with band energies (9 atoms, 600 k-points, bands at 333 k-points, spin-polarised): 67 s on 16 vCPUs (Intel Xeon).", "Our DFT code, r²SCAN single point with density of states (9 atoms, 108 k-points, 864-point k-mesh for the density of states, spin-polarised): 19 s on 16 vCPUs (Intel Xeon).", "Our DFT code, r²SCAN+SOC single point with density of states (9 atoms, 108 k-points, 864-point k-mesh for the density of states): 36 s on 16 vCPUs (AMD EPYC).", "Together these used 2.6 vCPU-hours."]}}